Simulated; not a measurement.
{"formula": "DyMnO3", "space_group": "Pnma", "property": "band gap", "method": {"name": "HSE06, without phonons or spin–orbit coupling", "program": "our DFT code", "known_error": "In our tests on 44 magnetic insulators of 3d metals, HSE06 missed the measured gap, mostly an edge of absorption, by 0.7 eV on average, and was usually too wide."}, "notes": ["HSE06's band edges were sought on its k-mesh, at points where the ground state's bands lie at or near their edges, and where its own levels pointed to a narrower gap. So a place that symmetry doesn't fix is usually taken from those bands, and is only rough.", "Real 4f levels can lie within the gap, and absorb light below it.", "HSE06 can hold up moments and open a false gap in a compound that is really a metal, as many with one d electron or a mixed valence are.", "Coordinates of k are in the reciprocal axes of the conventional cell.", "The remaining notes are on the crystal's structure and ground state.", "Dy is calculated as trivalent, with its 4f electrons held in the core, so their moment and levels are left out. Its PAW file is pslibrary's, regenerated with an added f projector that was set by agreement with VASP.", "r²SCAN+U can choose the wrong magnetic order, or give one to a crystal that really has none."], "structure": {"cell": {"a": 5.83, "b": 7.379, "c": 5.264}, "sites": [["Dy", "4c", 0.0841, 0.25, 0.4814], ["Mn", "4a", 0, 0, 0], ["O", "4c", 0.4609, 0.25, 0.6152], ["O", "8d", 0.1733, 0.5546, 0.7014]], "relaxed_in": "r²SCAN+U (U = 1.7 eV on Mn)", "starting_structure": "a measured one from the Crystallography Open Database"}, "values": {"band_gap_eV": 1.91, "gap_type": "direct", "valence_top_at": "near k = (0, 0, 0.17)", "conduction_bottom_at": "near k = (0, 0, 0.17)", "least_direct_gap_eV": 1.91, "sizes_of_the_largest_moments_within_atomic_spheres_μB": {"Mn": 3.32}}, "ground_state": {"method": "r²SCAN+U", "program": "our DFT code", "energy_above_hull_meV_per_atom": 0, "band_gap_eV": 0.53, "magnetic_order_without_4f_moments": "ferromagnetic"}, "notes_on_the_results": {"notes": ["Both edges belong to the majority spin.", "The remaining notes are on the crystal's structure and ground state.", "The gap depends on the magnetic order: on the k-points of the final runs in r²SCAN+U, an order with opposed spins at +4.0 meV per Mn has a gap about 0.9 eV wider than the given order's."]}, "run_times": {"this_property": ["Our DFT code, HSE06 single point with band energies (20 atoms, 36 k-points, bands at 7 k-points, spin-polarised): 6.0 min on 16 vCPUs (AMD EPYC)."]}}